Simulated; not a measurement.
{"formula": "K3YU2O9", "space_group": "P-3m1", "property": "band gap", "method": {"name": "HSE06, without phonons or spin–orbit coupling, but for the values that name the coupling", "program": "dft", "known_error": "In our three tests on gaps that end in an empty f level, HSE06 without spin–orbit coupling lay 0 to 1.1 eV above the measured optical gap."}, "notes": ["The change that spin–orbit coupling makes to the gap is from HSE06 made self-consistent with it."], "values": {"band_gap_eV": 3.82, "gap_type": "indirect", "valence_top_at": "K", "conduction_bottom_at": "A", "least_direct_gap_eV": 3.9, "least_direct_gap_at": "K", "band_gap_with_spin_orbit_eV": 3.42, "gap_type_with_spin_orbit": "indirect, but nearly direct", "least_direct_gap_with_spin_orbit_eV": 3.43}, "structure": {"cell": {"a": 6.06, "c": 7.424}, "sites": [["K", "1a", 0, 0, 0], ["K", "2d", "1/3", "2/3", 0.3388], ["Y", "1b", 0, 0, 0.5], ["U", "2d", "1/3", "2/3", 0.8315], ["O", "3e", 0.5, 0, 0], ["O", "6i", 0.1743, 0.8257, 0.677]], "relaxed_in": "r²SCAN", "starting_structure": "a calculated one from the Alexandria database"}, "ground_state": {"method": "r²SCAN", "program": "dft", "energy_above_hull_meV_per_atom": 9, "band_gap_eV": 2.24, "band_gap_with_spin_orbit_eV": 1.86, "magnetic_order": "none"}, "run_times": {"this_property": ["HSE06 single point with band energies (15 atoms, 36 k-points, bands at 4 k-points): 46 s on 16 vCPUs (Intel Xeon).", "HSE06 single point (15 atoms, 18 k-points): 25 s on 16 vCPUs (Intel Xeon).", "HSE06+SOC single point (15 atoms, 18 k-points): 83 s on 16 vCPUs (Intel Xeon).", "Together these used 41 vCPU-minutes."]}}